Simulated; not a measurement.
{"formula": "Zn2TeSe", "space_group": "P-4m2", "property": "point defect", "of": {"defect": "interstitial H"}, "method": {"name": "r²SCAN+rVV10 supercell at one k-point, searched from several starting structures in PBEsol, corrected for its size, and set against HSE06's band edges", "program": "VASP 6.6.1, with our DFT code for the band edges and the permittivity, and pydefect 0.10.1 for the correction", "known_error": "Hydrogen's levels were 0.07 eV from measured ones on average in eight semiconductors; formation energies were 0.5 eV off for Schottky and Frenkel pairs, nearly all in halides, and a like calculation of neutral oxygen vacancies was 0.8 eV off."}, "notes": ["Charges from +1 to −1 were calculated, in a supercell of 48 atoms whose images lie 11.0 Å apart. There, at one mean-value k-point, away from Γ, VASP relaxed eleven defect structures with PBEsol, and then, with r²SCAN+rVV10, the best at each charge that the defect held. A relaxation stops, often at its first step in the second functional, once it is predicted to gain under 4 meV more in the first or 8 meV in the second, and that gain is counted. One that runs out of steps may have up to 50 meV left. The size correction (after Kumagai and Oba) uses a static permittivity of 9.9 to 10.1 by axis.", "H₂ is taken as no richer than at 1000 K and 1 bar, and all else is at 0 K.", "Only its likeliest places were calculated, so a lower one may have been missed. Only the nearest neighbours are listed, so longer bonds may be left out.", "The remaining notes are on the crystal's structure and ground state.", "The gap in r²SCAN+rVV10 is typically 20 to 30% too narrow, by our tests.", "With spin–orbit coupling a gap in r²SCAN+rVV10 is usually too narrow, so it needn't be nearer the real one than the gap without."], "caution": "The crystal's structure or ground state is in some doubt; see the notes after the results.", "values": {"host_band_gap_eV": 1.99, "stable_charges": [1, -1], "transition_levels": [{"charges": "+1/-1", "above_valence_band_eV": 1.13, "below_conduction_band_eV": 0.85}], "formation_energy_with_fermi_level_at_valence_band_top_eV": {"+1": 1.03, "-1": 3.29}, "formation_energy_with_fermi_level_in_mid_gap_eV": 2.02, "growth_for_these_energies": {"favours_the_defect": "most", "chemical_potentials_from_elements_at_0_K_eV": {"H": -0.71}, "in_equilibrium_with": ["H₂ gas at 1000 K and 1 bar"]}}, "structure": {"cell": {"a": 4.152, "c": 5.847}, "sites": [["Zn", "2g", 0, 0.5, 0.2686], ["Te", "1a", 0, 0, 0], ["Se", "1c", 0.5, 0.5, 0.5]], "relaxed_in": "r²SCAN+rVV10", "starting_structure": "an ordered model of a disordered alloy, made by putting other elements into a structure from the Materials Project or the Crystallography Open Database and relaxing it with the learned potential PET-OMat"}, "ground_state": {"method": "r²SCAN+rVV10", "program": "our DFT code", "energy_above_hull_meV_per_atom": 25, "magnetic_order": "none"}, "repeats": [{"of": "the study of a defect", "report": ["With r²SCAN+rVV10, our DFT code recomputed the charge states that are stable or nearly so, on VASP's structures, with its own PAW files and elemental energies. The conditions of growth, the permittivity and HSE06's shift of the band edges weren't recomputed. Our DFT code's orbitals weren't examined, so VASP's runs decide which states count, and which of them move with a band edge. VASP's values are in brackets. Counting from the valence-band top, it has (+1/−1) at 1.14 eV (1.13 eV). The defect's formation energy in mid-gap is 2.01 eV (2.02 eV), and its cost as H⁺ at the valence-band top is 1.02 eV (1.03 eV), and its emission peaks at 0.65 eV (0.64 eV). The band is 0.81 eV wide (0.81 eV) at 300 K, but that keeps the phonons' energy from VASP's forces. The light is that of the transition that was picked from VASP's levels, and its relaxation is 0.91 eV (0.90 eV).", "The light's figures are only for information in both codes.", "The repeat doesn't remove any doubt that the notes give."], "run_times": {"this_calculation": ["Our DFT code, r²SCAN+rVV10 single point, 5 runs (1 k-point): from 22 s (49 atoms, charged cell) to 67 s (49 atoms, spin-polarised) on 4 vCPUs (AMD EPYC), summing to 2.9 min.", "pydefect, finite-size charge corrections, 3 runs: 2 s each on 4 vCPUs (Intel Xeon), summing to 6 s.", "Our DFT code, r²SCAN+rVV10 single point with band energies, 3 runs (4 atoms, 245 k-points): from 8 s (bands at 22 k-points) to 9 s (bands at 4 k-points) on 4 vCPUs (AMD EPYC), summing to 25 s.", "Together these used 13 vCPU-minutes."]}}], "notes_on_the_results": {"notes": ["Aligned by the mean electrostatic potential, HSE06's valence-band top lies 0.27 eV below r²SCAN+rVV10's, and its conduction-band bottom 0.25 eV above r²SCAN+rVV10's, whose gap is 1.46 eV with the supercell's settings. These values leave out spin–orbit coupling, which narrows the ground state's gap by 0.23 eV. Unless it is said below, a deep level stays put while those edges move, so its depth changes by that edge's shift.", "The level (+1/−1) takes more than one electron at once (negative U), and there the charge 0 lies 0.41 eV higher with its electron self-trapped (and its self-interaction taken out).", "At a charge of +1, it has 1 Se at 1.49 Å, and one Zn atom has moved 0.8 Å away from it. At a charge of −1, it has 2 Zn at 1.76 Å.", "The following capture's numbers are only for information, and aren't settled, since one of its two states is never stable. At a charge of 0 the defect can capture a hole from the valence-band top, which frees 1.54 eV. The atoms then move, by 4.6 amu^½ Å in mass-weighted distance, and give 0.90 eV to phonons, so the emission peaks at 0.64 eV. Of that relaxation, 0.07 eV is the correction for the cell's size, mostly for the ions' polarisation beyond it. The motion and its forces are only those within the cell. By the forces that set off that motion, the phonons' mean energy is 128 meV, and so the Huang–Rhys factor is 7.0. That makes the band 0.80 eV wide at half its height in the cold, and 0.81 eV at 300 K. The two states' parabolas cross 0.11 eV up, which is the classical barrier to capture without light. Any error in HSE06's gap passes into these energies. This capture is at the level (+1/0), 1.54 eV above the valence-band top and 0.44 eV below the conduction-band bottom. That isn't among the levels above, since the state at a charge of 0 misses being stable by 0.41 eV where it comes nearest. In that state the electron traps itself. 36% of its orbital is on one Se, with 20% on one Zn and 12% on one H nearby. The Se's bond to H, of 1.49 Å, lengthens by 0.29 Å, and its 3 bonds to Zn, of 2.53 to 2.57 Å, shorten by 0.09 Å. The Se moves 0.25 Å relative to those neighbours.", "With the Fermi level at the valence-band top, the formation energy is 2.57 eV at a charge of 0. By these runs that charge is never stable.", "The remaining notes are on the crystal's structure and ground state.", "Another structure of this formula, one from Alexandria in space group I-42d, lies 11 meV per atom below the crystal."]}, "run_times": {"this_property": ["Our DFT code, r²SCAN single point, 2 runs (4 atoms): 8 s (96 k-points) and 14 s (392 k-points) on 4 vCPUs (Intel Xeon).", "Our DFT code, r²SCAN single point with band energies, 3 runs (4 atoms): from 7 s (96 k-points, bands at 3 k-points) to 19 s (96 k-points, bands at 78 k-points) on 4 vCPUs (Intel Xeon), summing to 35 s.", "Our DFT code, HSE06 single point with band energies (4 atoms, 108 k-points, bands at 1 k-point): 13 s on 16 vCPUs (AMD EPYC).", "Our DFT code, r²SCAN DFPT Γ-point phonons, permittivity and Born charges with their ground state (4 atoms, 150 k-points, 968-point k-mesh for the density and further k-points of its own for the field's response): 1.9 min on 4 vCPUs (Intel Xeon).", "pydefect, finite-size charge corrections, 15 runs: 2 to 3 s each on 4 vCPUs (Intel Xeon), summing to 31 s.", "Its runs, timed or not, include those on the perfect crystal, and any on an element, but not those behind its hull of competing phases."]}}